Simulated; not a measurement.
{"formula": "BaSr5Te6", "space_group": "C2/m", "property": "orbital make-up of the electronic states", "method": {"name": "r²SCAN+rVV10, with Löwdin's projections of the states", "program": "our DFT code", "known_error": "In our tests on 61 crystals, our DFT code and VASP agreed within 0.05 eV on a centre and 1 point on a share nine times in ten, but another choice of orbitals often changes a share by 10 to 60% of itself, and typically moves a centre by 0.1 eV, or by 0.3 for an early metal's d and 0.7 for a metal's p."}, "notes": ["Our DFT code projects the states on free atoms' orbitals, made orthogonal by Löwdin's method, and our own script averages over energy, so counts and shares are approximate.", "A shell's centre is the mean energy of the middle 80% of its filled states, over all its element's atoms, and its marks are the means around their 10% and 90% points. Its count includes its share of the bonds, so a formally empty shell has one too.", "Energies are from the valence-band top, and states are counted down to −17 eV. A shell may have gaps between its marks, so its centre is a mean and needn't be a level. Weight in a distant band can pull a mark far out, and the centre too.", "The shares of the highest filled and the lowest empty state are means over any states that are degenerate with them. Those within 0.3 eV can differ, since a flatter band nearby can outweigh that state.", "The rest of the states lies in shells that aren't named, such as most elements' outer s, or in no orbital, as between the atoms. Most metals' empty p shells aren't projected on, so their neighbours' counts and shares take in part of that weight.", "The empty d shells of Ba and Sr are projected on for the shares, and not for the counts.", "The d shells of Ba and Sr are wide enough to take in part of the neighbours' states, so their weight in the filled states can be too high.", "These states are calculated without spin–orbit coupling, which would split Ba 5p and Te 5p.", "The remaining notes are on the crystal's structure and ground state.", "The gap in r²SCAN+rVV10 is typically 20 to 30% too narrow, by our tests.", "With spin–orbit coupling a gap in r²SCAN+rVV10 is usually too narrow, so it needn't be nearer the real one than the gap without."], "values": {"filled_shells": {"Ba 5p": {"electrons_per_atom": 6.0, "centre_eV": -12.58, "lower_mark_eV": -12.6, "upper_mark_eV": -11.9}, "Te 5s": {"electrons_per_atom": 1.8, "centre_eV": -9.64, "lower_mark_eV": -9.9, "upper_mark_eV": -9.5}, "Te 5p": {"electrons_per_atom": 5.4, "centre_eV": -1.24, "lower_mark_eV": -2.2, "upper_mark_eV": -0.6}}, "shares_within_0.3_eV_of_the_valence_band_top_percent": {"Te 5p": 92, "Sr 4d": 5, "Ba 5d": 1, "the rest": 1}, "shares_within_0.3_eV_of_the_conduction_band_bottom_percent": {"Sr 4d": 73, "Ba 5d": 21, "Te 5p": 3, "the rest": 3}, "shares_of_the_highest_filled_state_percent": {"Te 5p": 98, "the rest": 2}, "shares_of_the_lowest_empty_state_percent": {"Sr 4d": 76, "Ba 5d": 22, "the rest": 3}}, "structure": {"cell": {"a": 8.24, "b": 14.271, "c": 8.238, "beta": 109.49}, "sites": [["Ba", "2a", 0, 0, 0], ["Sr", "2d", 0, 0.5, 0.5], ["Sr", "4g", 0, 0.3328, 0], ["Sr", "4h", 0, 0.1651, 0.5], ["Te", "4i", 0.2562, 0, 0.746], ["Te", "8j", 0.2446, 0.3296, 0.7455]], "relaxed_in": "r²SCAN+rVV10", "starting_structure": "a calculated one from the Alexandria database"}, "ground_state": {"method": "r²SCAN+rVV10", "program": "our DFT code", "energy_above_hull_meV_per_atom": 7, "magnetic_order": "none"}, "notes_on_the_results": {"notes": ["The highest energy at which Ba 5p holds most of the states is −12.56 eV, and the next band begins 2.40 eV above that."]}, "run_times": {"this_property": ["Our DFT code, r²SCAN+rVV10 single point with density of states, 2 runs (12 atoms, 4×4×4 k-mesh, 448-point k-mesh for the density of states): 49 to 50 s each on 16 vCPUs (AMD EPYC).", "Of these, the runs added for the analysis of the shells (methods run: r²SCAN+rVV10) used 13 vCPU-minutes.", "Of these, the runs added for the analysis of the band edges (methods run: r²SCAN+rVV10) used 13 vCPU-minutes.", "A calculation may also rest on runs that weren't added for it."]}}